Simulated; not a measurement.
{"formula": "NiCuBi2", "space_group": "P-3m1", "property": "orbital make-up of the electronic states", "method": {"name": "r²SCAN, with Löwdin's projections of the states", "program": "our DFT code", "known_error": "In our tests on 61 crystals, our DFT code and VASP agreed within 0.05 eV on a centre and 1 point on a share nine times in ten, but another choice of orbitals often changes a share by 10 to 60% of itself, and typically moves a centre by 0.1 eV, or by 0.3 for an early metal's d and 0.7 for a metal's p."}, "notes": ["Our DFT code projects the states on free atoms' orbitals, made orthogonal by Löwdin's method, and our own script averages over energy, so counts and shares are approximate.", "A shell's centre is the mean energy of the middle 80% of its filled states, over all its element's atoms, and its marks are the means around their 10% and 90% points. Its count includes its share of the bonds, so a formally empty shell has one too.", "Energies are from the Fermi level, and states are counted down to −12 eV, or −17 for Bi 6s and Bi 6p. A shell may have gaps between its marks, so its centre is a mean and needn't be a level. Weight in a distant band can pull a mark far out, and the centre too.", "Densities of states are of both spins, and are converged to about 5%, except beside narrow peaks and in dips. Those at the Fermi level are averaged over about 0.1 eV, so beside a steep edge they take in its tail.", "The rest of the states lies in shells that aren't named, such as most elements' outer s, or in no orbital, as between the atoms. Most metals' empty p shells aren't projected on, so their neighbours' counts and shares take in part of that weight.", "These states are calculated without spin–orbit coupling, which would split Bi 6p."], "structure": {"cell": {"a": 4.241, "c": 5.211}, "sites": [["Ni", "1a", 0, 0, 0], ["Cu", "1b", 0, 0, 0.5], ["Bi", "2d", "1/3", "2/3", 0.23]], "relaxed_in": "r²SCAN", "starting_structure": "a calculated one from the Alexandria database"}, "values": {"filled_shells": {"Ni 3d": {"electrons_per_atom": 9.0, "centre_eV": -1.8, "lower_mark_eV": -3.2, "upper_mark_eV": -0.9}, "Cu 3d": {"electrons_per_atom": 9.8, "centre_eV": -3.11, "lower_mark_eV": -3.9, "upper_mark_eV": -2.0}, "Bi 6s": {"electrons_per_atom": 1.9, "centre_eV": -11.1, "lower_mark_eV": -12.7, "upper_mark_eV": -5.4}, "Bi 6p": {"electrons_per_atom": 3.4, "centre_eV": -3.36, "lower_mark_eV": -6.2, "upper_mark_eV": -0.7}}, "states_at_the_fermi_level_per_eV_per_atom": 0.39, "mean_states_per_eV_per_atom_in_ranges_from_the_fermi_level": {"−1.5 to 0 eV": 0.82, "−0.3 to 0 eV": 0.44, "0 to 0.3 eV": 0.35, "0 to 1.5 eV": 0.39}, "shares_at_the_fermi_level_percent": {"Bi 6p": 52, "Ni 3d": 26, "Cu 3d": 7, "Bi 6s": 5, "the rest": 10}, "states_at_the_fermi_level_per_eV_per_atom_of_its_element": {"Ni 3d": 0.4, "Cu 3d": 0.1, "Bi 6s": 0.039, "Bi 6p": 0.4}}, "ground_state": {"method": "r²SCAN", "program": "our DFT code", "energy_above_hull_meV_per_atom": 59, "magnetic_order": "none"}, "notes_on_the_results": {"notes": ["Within 1.5 eV of the Fermi level the density of states, per eV and atom and averaged over about 0.1 eV, is highest (2.11) at the lower end of that range. Within 1.5 eV of the Fermi level it is lowest (0.31) at +0.40 eV."]}, "run_times": {"this_property": ["Our DFT code, r²SCAN single point with density of states (4 atoms, 700 k-points, 4,212-point k-mesh for the density of states): 57 s on 4 vCPUs (Intel Xeon)."]}}